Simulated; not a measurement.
{"formula": "Ba3MgTa2O9", "space_group": "P-3m1", "property": "the gap in a hybrid made for molecules, with unscreened exchange at long range", "method": {"name": "a long-range corrected hybrid, starting from the crystal as relaxed in r²SCAN", "program": "dft", "settings": {"hybrid": "LC-wPBE"}, "run_in": "LC-ωPBE", "as_run": ["The DFT code calculated the crystal as relaxed in r²SCAN, with no atom moved, in LC-ωPBE, which has no exact exchange at short range and 100% at long range, on PBE."], "in_general": "CAM-B3LYP (Yanai et al., 2004) and LC-ωPBE (Vydrov and Scuseria, 2006) lack a crystal's screening. Spin–orbit coupling and zero-point motion are left out. Allowing for those, in our tests CAM-B3LYP's gaps were 1 to 3 eV too wide in semiconductors and main-group oxides, and LC-ωPBE's 4 to 5, reaching 5 and 7 with partly filled d shells. CAM-B3LYP was within about 1 eV in alkali halides and alkaline-earth fluorides. The DFT code gives the levels and the moments. Our own scripts find the band edges, taking levels between the k-mesh's points from a like hybrid of shorter range."}, "notes": ["The DFT code calculated the crystal as relaxed in r²SCAN, with no atom moved, in LC-ωPBE, which has no exact exchange at short range and 100% at long range, on PBE."], "structure": {"cell": {"a": 5.781, "c": 7.102}, "sites": [["Ba", "1a", 0, 0, 0], ["Ba", "2d", "1/3", "2/3", 0.3363], ["Mg", "1b", 0, 0, 0.5], ["Ta", "2d", "1/3", "2/3", 0.823], ["O", "3e", 0.5, 0, 0], ["O", "6i", 0.1719, 0.8281, 0.6752]], "relaxed_in": "r²SCAN", "starting_structure": "a measured one from the Crystallography Open Database"}, "values": {"band_gap_by_LC-ωPBE_in_eV": 10.37}, "notes_on_the_results": {"notes": ["Band gap (LC-ωPBE): 10.37 eV, indirect, from A to Γ. The least direct gap is 10.48 eV, at Γ. r²SCAN's own gap is 3.89 eV, and its least direct gap is 4.07 eV."]}, "run_times": {"this_calculation": ["LC-ωPBE single point (15 atoms, 36 k-points): 36 s on 16 vCPUs (AMD EPYC).", "The DFT code, double-range-separated hybrid single point with band energies (15 atoms, 36 k-points, bands at 2 k-points): 23 s on 16 vCPUs (AMD EPYC).", "Together these used 16 vCPU-minutes."]}}